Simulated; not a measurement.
{"formula": "Mg2NiRh5B2", "space_group": "P4/mbm", "property": "barrier to an atom's migration", "of": {"atom": "B", "mechanism": "vacancy", "path": "the easiest that leads in all three directions"}, "method": {"name": "r²SCAN in a supercell, on paths from nudged elastic bands in the learned potential PET-OMat", "program": "The DFT code, with UPET 0.3.1 and ASE 3.30 for the paths", "known_error": ""}, "notes": ["The barrier is the least energy, above the lowest form of one isolated vacancy, at which the hops that were found join into one network in three directions. The energy to make the vacancy, its binding to other defects, and zero-point motion are left out.", "The supercell has 60 atoms and repeats every 8.7 Å, with the crystal's lattice held. The vacancy is neutral, since the crystal is a metal.", "The potential's own figures and the size corrections come from structures that the learned potential PET-OMat relaxed and DFT didn't. The potential was trained on PBE.", "Each energy has its own size correction, for the strain between the defect and its periodic copies, which the potential finds in a cell of 240 atoms.", "The search follows a limited number of forms and hops, and can miss a lower path.", "Fixed settings of the search for hops, unless a run says otherwise: BFGS relaxes the defect's forms to 0.015 eV/Å or for 150 steps, whichever comes first. Each hop is first relaxed halfway along, in up to 5 of the roomiest ways past the atoms in between. Only hops that may bear on a barrier, and a few more, get a band, by one of those ways. Another way gets one only if its middle lies below that band's top, so a lower way can be missed. A band starts with 5 to 9 images between its ends, and has springs of 1 eV/Å² and the improved tangent. FIRE moves it to 0.3 eV/Å or for 25 steps, and then, with its top image climbing and looser limits for the others, to 0.04 eV/Å or for 80 steps. A band that passes a resting place is split there. A top image that hasn't settled is then moved on its own, by BFGS. A hop is given up if its ends relax to other places, if over 0.12 eV/Å is left on its top image, or if an atom jumps over 2.2 Å between images. In a larger cell BFGS relaxes each form and saddle to 0.01 eV/Å or for 110 steps, with a saddle kept from moving along its unstable mode, or along its band if none is found. It counts as lost there if its fastest atom's distance to one of its 4 nearest neighbours changes by over 0.3 Å. Any band still running 120 minutes into the search is stopped, and so is any relaxation at 180 minutes.", "Fixed settings of the denser bands in PET-OMat: up to 12 hops that still have no saddle, and may decide the easiest path or the barrier that was asked for, get such bands from two starts, and keep the lower. Those have 7 to 35 images between their ends, whatever number the run has set, and springs of 5 eV/Å². FIRE moves them whole for up to 250 steps, and only then do their top images climb, by BFGS. They are given up 220 minutes into the search, and in this potential the search's other two limits on time are 180 minutes longer than usual.", "Fixed settings of DFT's correction of a hop: it takes up to 10 quasi-Newton steps, which start from the potential's force constants and move no atom over 0.2 Å. They end once the next is predicted to change the energy by under 0.02 eV, or 0.06 after the last that is allowed, and that change is added. A saddle whose first forces reach 0.15 eV/Å (rms) is also tested by a step off it, if any step is left.", "The remaining notes are on the crystal's structure and ground state.", "r²SCAN can give a metal moments that are too large, or that the real one lacks, and can choose the wrong order."], "caution": "Some of these results are doubtful; see the notes after them.", "values": {"barrier_in_all_three_directions_eV": 2.75, "hops_calculated_in_DFT": [{"between": "two B sites", "length_Å": 2.89, "direction": "along c", "saddle_above_the_lowest_form_eV": 2.29}, {"between": "two B sites", "length_Å": 5.17, "direction": "along ⟨210⟩", "saddle_above_the_lowest_form_eV": 2.75}, {"between": "two B sites", "length_Å": 5.92, "saddle_above_the_lowest_form_eV": 2.8}], "neighbours_of_the_moving_atom": {"at_the_limiting_saddle": "2 Rh at 1.88 Å, 1 Ni at 2.18 Å and 1 Mg at 2.20 Å", "nearest_other_atom_there": "Rh at 2.78 Å", "nearest_Rh_there_had_they_not_moved": "1.57 Å", "nearest_Rh_when_it_is_on_its_lattice_site": "6 at 2.13 to 2.21 Å"}, "size_correction_in_the_barrier_eV": -0.13, "by_the_learned_potential_alone": {"barrier_in_all_three_directions_eV": 2.71, "energies_along_the_limiting_hop_without_size_correction_eV": [0.01, 0.41, 1.53, 2.09, 1.54, 1.26, 1.82, 2.84, 2.04, 0.62, 0.0], "limiting_hop_bows_by_Å": 0.9}}, "structure": {"cell": {"a": 9.284, "c": 2.889}, "sites": [["Mg", "4g", 0.1763, 0.6763, 0], ["Ni", "2a", 0, 0, 0], ["Rh", "2c", 0, 0.5, 0.5], ["Rh", "8j", 0.0708, 0.2142, 0.5], ["B", "4g", 0.3728, 0.8728, 0]], "relaxed_in": "r²SCAN", "starting_structure": "a calculated one from the Materials Cloud three-dimensional crystals database, as copied in the data set Massive Atomic Diversity"}, "ground_state": {"method": "r²SCAN", "program": "dft", "energy_above_hull_meV_per_atom": 0, "magnetic_order": "ferromagnetic"}, "notes_on_the_results": {"notes": ["For the vacancy, DFT's energy is that of a structure which the potential relaxed and DFT didn't, since DFT's forces on it were already small.", "In the potential, and before any correction for the cell's size, the limiting hop has a resting place on the way, 1.58 eV below the saddle.", "The supercell's net moment is 8.3 μB with the vacancy at rest, and 8.9 at the saddle. Each was started from one pattern of spins, and other states of the spins or orbitals, which weren't searched, could shift the barrier.", "On the potential's vacancy and saddle, r²SCAN found forces of 0.09 eV/Å (rms). Relaxing the saddle in r²SCAN moved atoms by up to 0.05 Å. That took 1 step for the saddle.", "Of 5 candidate hops, the potential has a finished band for 4. With no correction for the cell's size, it has the limiting hop's top at 2.84 eV. The lowest hop that this calculation left to the potential is one of 4.42 Å, with its top at 4.03 eV by a path that bows 3.5 Å. Those with no finished band include one of 3.34 Å along ⟨110⟩, whose roughly relaxed middle lies at 4.07 eV.", "The easiest path, which crosses the crystal along c, takes 2.29 eV, by a calculation that rests partly on structures which only the potential relaxed.", "To the potential this lattice is squeezed, with a mean pressure of 3.7 GPa, which can shift its own values. PET-OMat takes no spins as input, and learned mostly from parallel ones.", "In the supercell the potential has 2.28 eV for the saddle that limits its own easiest path, and on the same structures, with no atom moved, a second potential, MACE-MPA-0, has 2.16 eV."]}, "run_times": {"this_property": ["The learned potential PET-OMat, relaxations and nudged elastic bands for a vacancy's hops, then single points of the smaller cell in MACE-MPA-0 (59 atoms, at least 4 paths, minima and saddles relaxed again with 239 atoms): 18 min on 16 vCPUs (Intel Xeon).", "The learned potential PET-OMat, finite-difference Hessian to precondition DFT's steps, 4 runs (59 atoms): 21 to 38 s each on 4 vCPUs, summing to 2.1 min.", "r²SCAN single point, 7 runs (59 atoms, 5×5×5 k-mesh, spin-polarised): 4.0 to 14 min each on 16 vCPUs (Intel Xeon), summing to 65 min.", "Together these used 22 vCPU-hours."]}}